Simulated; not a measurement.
{"formula": "Pd12Cu6Te", "space_group": "R-3", "property": "plasma frequency and Fermi velocity", "method": {"name": "r²SCAN", "program": "The DFT code and BoltzTraP2 26.3.1", "known_error": "In our tests on 28 metals, its plasma frequencies missed the measured ones by 13% in the median and were mostly too high, most of all in the magnets Fe and FeSn, at 1.7 and 2.6 times the measured."}, "notes": ["BoltzTraP2 interpolated the bands from 8143 irreducible k-points. The sums over the Fermi surface are at 300 K, without spin–orbit coupling. The plasma frequency is Drude's, unscreened. All electrons are taken to have one mean free path λ, which isn't calculated. Correlations that make electrons heavier are left out."], "structure": {"cell": {"a": 11.838, "c": 6.705}, "sites": [["Pd", "18f", 0.0125, 0.1427, 0.6615], ["Pd", "18f", 0.0645, 0.5598, 0.6719], ["Cu", "18f", 0.0337, 0.2802, 0.3302], ["Te", "3a", 0, 0, 0]], "relaxed_in": "r²SCAN", "starting_structure": "a calculated one from the Alexandria database"}, "values": {"plasma_frequency_eV": 3.12, "rms_fermi_velocity_1e5_m_per_s": 2.72, "resistivity_times_mean_free_path_1e-16_ohm_m2": 16.0, "lowest_plasma_frequency_eV": 3.06, "highest_plasma_frequency_eV": 3.24, "resistivity_times_mean_free_path_along_best_axis_1e-16_ohm_m2": 14.4, "resistivity_times_mean_free_path_along_worst_axis_1e-16_ohm_m2": 16.9}, "ground_state": {"method": "r²SCAN", "program": "dft", "energy_above_hull_meV_per_atom": 38, "magnetic_order": "none"}, "notes_on_the_results": {"notes": ["The plasma frequency is 3.06 eV in the ab plane and 3.24 along c, with a root mean square of 3.12. On their own k-mesh, these sums have 0.72 states per eV and atom at the Fermi level.", "The resistivity times λ is 16.9 × 10⁻¹⁶ Ω m² in the ab plane and 14.4 along c, with a harmonic mean of 16.0."]}, "run_times": {"this_property": ["r²SCAN single point with band energies, 35 runs (19 atoms, 200 k-points): from 27 s (bands at 50 k-points) to 3.9 min (bands at 390 k-points) on 16 vCPUs, summing to 48 min.", "BoltzTraP2, band interpolation and Boltzmann transport, 5 runs (19 atoms, 12 bands): from 4 s (50 irreducible k-points) to 37 s (2,754 irreducible k-points) on 4 vCPUs (Intel Xeon), summing to 60 s.", "BoltzTraP2, band interpolation and Boltzmann transport (19 atoms, 12 bands, 8,143 irreducible k-points): 3.4 min on 32 vCPUs (Intel Xeon).", "Together these used 15 vCPU-hours."]}}